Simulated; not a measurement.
{"formula": "C18H20N2NiO4", "space_group": "P-1", "property": "spin–orbit splittings at the band edges", "method": {"name": "r²SCAN with spin–orbit coupling", "program": "dft", "known_error": "In our tests on 11 semiconductors with no atom heavier than tellurium, r²SCAN's split-off energies were typically 5% under the measured ones (in Carrier and Wei, arXiv:cond-mat/0403409), while its gaps are usually too narrow, and its spin splittings have had only one test against measurement (Sakano et al., arXiv:1205.3005)."}, "notes": ["The bands, and so the gap, were made self-consistent with spin–orbit coupling, with no atom moved.", "The crystal has an inversion, which with time reversal keeps every level twofold, so no band's spins are split.", "Coordinates of k are in the reciprocal axes of the conventional cell."], "caution": "The crystal's structure or ground state is in some doubt; see the notes after the results.", "values": {"r²SCAN_gap_without_the_coupling_eV": 1.76, "r²SCAN_gap_with_the_coupling_eV": 1.76, "valence_top_at": "zone-boundary point k = (0, 0.5, 0.5)", "conduction_bottom_at": "near k = (0.5, 0.42, 0)", "valence_spin_splitting_meV": 0, "valence_spin_splitting_coefficient_α_eV_Å": 0, "conduction_spin_splitting_meV": 0, "conduction_spin_splitting_coefficient_α_eV_Å": 0}, "structure": {"cell": {"a": 6.191, "b": 7.85, "c": 8.48, "alpha": 72.81, "beta": 80.21, "gamma": 85.88}, "sites": [["N", "2i", 0.2089, 0.9093, 0.8563], ["H", "2i", 0.0149, 0.5353, 0.3467], ["H", "2i", 0.0274, 1.0172, 0.7018], ["H", "2i", 0.0684, 0.5642, 0.1298], ["H", "2i", 0.0799, 0.6222, 0.7358], ["H", "2i", 0.2387, 0.3529, 1.0363], ["H", "2i", 0.2842, 0.1836, 0.2592], ["H", "2i", 0.3099, 0.7985, 0.4429], ["H", "2i", 0.3371, 0.367, 0.524], ["H", "2i", 0.458, 0.3558, 0.2512], ["H", "2i", 0.5022, 0.8633, 0.6188], ["Ni", "1a", 0, 0, 0], ["C", "2i", 0.0542, 0.4797, 0.7584], ["C", "2i", 0.2639, 0.3733, 0.7789], ["C", "2i", 0.3345, 0.8184, 0.1835], ["C", "2i", 0.3384, 0.319, 0.9317], ["C", "2i", 0.3928, 0.3282, 0.6444], ["C", "2i", 0.3974, 0.8285, 0.88], ["C", "2i", 0.4102, 0.7642, 0.3381], ["C", "2i", 0.4628, 0.7765, 0.0442], ["C", "2i", 0.4524, 0.2135, 0.2622], ["O", "2i", 0.1466, 0.9081, 0.1758], ["O", "2i", 0.1641, 0.9426, 0.6953]], "relaxed_in": "r²SCAN+rVV10", "starting_structure": "a measured one from the Crystallography Open Database"}, "ground_state": {"method": "r²SCAN+rVV10", "program": "dft", "energy_above_hull_meV_per_atom": 212, "magnetic_order": "none"}, "notes_on_the_results": {"notes": ["Without the coupling, neither edge is a threefold level that lies clear of the other bands, so no split-off energy is given.", "The remaining notes are on the crystal's structure and ground state.", "Its volume ends 7% smaller than in the measured structure from which it began. The calculation leaves out thermal and zero-point expansion.", "In our tests on crystals of molecules, so narrow a gap in r²SCAN+rVV10 was typically 40 to 50% narrower than HSE06's."]}, "run_times": {"this_property": ["r²SCAN single point, 2 runs (45 atoms): 4 s (24 k-points) and 16 s (112 k-points) on 16 vCPUs (AMD EPYC).", "r²SCAN single point with band energies, 2 runs (45 atoms, 24 k-points): 12 s (bands at 53 k-points) and 14 s (bands at 125 k-points) on 16 vCPUs (AMD EPYC).", "r²SCAN+SOC single point with band energies (45 atoms, 24 k-points, with a search for the band edges over many further k-points): 29 s on 16 vCPUs (AMD EPYC).", "Together these used 20 vCPU-minutes."]}}